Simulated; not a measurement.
{"formula": "C18H20N6O6", "space_group": "P-1", "property": "Bader charges", "method": {"name": "r²SCAN+rVV10, with Bader's analysis of the density", "program": "our DFT code", "known_error": "In our tests on over 100 crystals, our DFT code's and VASP's mean charges of an element differed by 0.01 e in the median, and by about 0.3 e at most, in perchlorates, where our DFT code's match a calculation with all the electrons."}, "notes": ["Sites are numbered by element in the order of the structure's list, and are given only where an element's atoms differ by 0.05 e or more.", "A Bader charge is not an oxidation state: in a salt it's usually smaller, and in an alloy it also counts how the atoms share the space.", "Our own script averages the atoms' charges, and gives any maximum of the density on a bond between two like atoms of a non-metal or metalloid to those atoms.", "The remaining notes are on the crystal's structure and ground state.", "In a crystal of molecules, the gap in r²SCAN+rVV10 was typically 35 to 45% narrower than by G₀W₀ in our tests."], "caution": "The crystal's structure or ground state is in some doubt; see the notes after the results.", "values": {"mean_charges_e": {"C": 0.2, "H": 0.18, "O": -0.59, "N": -0.6}, "charges_of_unlike_sites_e": {"C1": -0.05, "C2": -0.04, "C3": -0.04, "C4": 0.04, "C5": -0.01, "C6": 0.42, "C7": 0.0, "C8": 1.09, "C9": 0.37, "H1": 0.05, "H2": 0.09, "H3": 0.1, "H4": 0.15, "H5": 0.11, "H6": 0.53, "H7": 0.07, "H8": 0.51, "H9": 0.06, "H10": 0.1, "N1": -1.37, "N2": 0.88, "N3": -1.32}, "mean_basin_volumes_Å3": {"C": 9.9, "H": 5.2, "O": 16.9, "N": 10.8}}, "structure": {"cell": {"a": 7.45, "b": 8.532, "c": 8.552, "alpha": 65.75, "beta": 75.24, "gamma": 65.55}, "sites": [["C", "2i", 0.0138, 0.1321, 0.3403], ["C", "2i", 0.1724, 0.872, 0.5783], ["C", "2i", 0.1848, 0.0059, 0.4175], ["C", "2i", 0.1659, 0.6573, 0.2903], ["C", "2i", 0.1761, 0.4956, 0.2752], ["C", "2i", 0.206, 0.7905, 0.1448], ["C", "2i", 0.228, 0.4731, 0.1181], ["C", "2i", 0.2708, 0.6128, 0.9702], ["C", "2i", 0.3608, 0.7323, 0.6566], ["H", "2i", 0.0256, 0.2342, 0.2144], ["H", "2i", 0.1284, 0.6776, 0.4129], ["H", "2i", 0.1479, 0.3862, 0.3891], ["H", "2i", 0.2017, 0.9202, 0.1407], ["H", "2i", 0.2422, 0.3496, 0.1007], ["H", "2i", 0.2812, 0.8778, 0.8851], ["H", "2i", 0.3295, 0.01, 0.3525], ["H", "2i", 0.3202, 0.4811, 0.8041], ["H", "2i", 0.4455, 0.8014, 0.6742], ["H", "2i", 0.456, 0.6634, 0.5663], ["O", "2i", 0.2528, 0.1772, 0.9415], ["O", "2i", 0.3189, 0.0781, 0.7283], ["O", "2i", 0.3193, 0.3479, 0.6803], ["N", "2i", 0.2557, 0.7681, 0.9892], ["N", "2i", 0.2969, 0.201, 0.7845], ["N", "2i", 0.3294, 0.5918, 0.8167]], "relaxed_in": "r²SCAN+rVV10", "starting_structure": "a measured one from the Crystallography Open Database"}, "ground_state": {"method": "r²SCAN+rVV10", "program": "our DFT code", "energy_above_hull_meV_per_atom": 340, "magnetic_order": "none"}, "notes_on_the_results": {"notes": ["The remaining notes are on the crystal's structure and ground state.", "Its volume ends 6% smaller and its cell's a ends 6% shorter than in the measured structure from which it began. The calculation leaves out thermal and zero-point expansion."]}, "run_times": {"this_property": ["Our DFT code, r²SCAN+rVV10 single point with Bader charges (50 atoms, 100 k-points): 34 s on 16 vCPUs (AMD EPYC)."]}}